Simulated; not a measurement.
{"material": "VIr on diamond(110)", "family": "contacts to diamond", "design": {"semiconductor": "diamond", "face": "(110)", "contact": "VIr", "termination": null}, "name": "VIr on diamond(110)", "semiconductor": "diamond", "semiconductor_face": "(110)", "contact": "VIr", "contact_structure": "relaxed from COD 2310206", "contact_space_group": "Cmmm", "spin": "none, so any magnetic order is left out", "terminating_element": null, "segregated_element": null, "method": "Periodic cells of alternating semiconductor and contact, each with two interfaces and its own orientation of the contact, which takes the strain. The learned potential PET-MAD chose each cell's endings and arrangement. Our DFT code then relaxed all but the semiconductor's middle in r²SCAN (PAW, 480 eV). A barrier joins r²SCAN's Fermi level to the bulk's HSE06 band edges through the electrostatic potential in that middle, with spin–orbit coupling in the valence edge. It and the interface energy are means of the cell's two interfaces. The interface energy is against the bulk semiconductor and the strained contact, whose strain energy is the learned potential's, at the chemical potentials given, which are in the middle of any range that is left free, and against the pure element for any added atoms. That with no reservoir has each cell at the potentials that favour it least, of those that the two crystals allow. A relaxation has settled once its forces are under 0.12 eV/Å and the next step promises under 0.03 eV, or once they are under 0.35 eV/Å and two steps have gained under 0.03 eV.", "check_against_measurements": {"summary": "This method failed its comparison with measurements on such contacts. Against published hole barriers of 38 contacts on bare or terminated diamond, it was 0.62 eV off (root mean square), and 0.31 eV too high on average. The difference between two contacts or terminations was 0.66 eV off, which ties with the 0.67 eV of predicting none. Compounds and interface energies are unchecked. That comparison came before terminated faces were made to keep their order, and a rerun of most of those cases was no better. The calculated gap is 5.30 eV, against a measured 5.47 (as quoted by Baumann and Nemanich, Journal of Applied Physics 83, 2072, 1998). So these values are this method's, and aren't known to be a real contact's.", "properties": {}}, "notes": ["every interface is clean and at 0 K; the search lets the outer 3 to 4 Å of each crystal mix, which for a reactive metal can take up most or all of the contact, as that may be only 11 Å thick", "the search is short and can miss the lowest arrangement, and the barriers have no image lowering or band bending", "the k-mesh is shifted to leave out the zone's centre, so states at a band's very edge aren't sampled; a negative barrier means that the Fermi level lies in the band, and its size is rough", "VASP supplied the band edges' small steps from the k-mesh to the true extrema, and the spin–orbit shift"], "electron_barrier_eV": 4.21, "hole_barrier_eV": 1.09, "hse06_band_gap_eV": 5.3, "interface_energy_J_per_m2": 3.96, "interface_energy_with_no_reservoir_J_per_m2": 4.39, "values_are": "means over the cells", "cells_without_a_result": 0, "barrier_standard_error_eV": 0.08, "barrier_standard_error_is": "from the 0.14 eV by which such a contact's cells usually scatter", "chemical_potentials_against_the_elements_eV": {"C": 0.0, "V": -0.61, "Ir": -0.61}, "cells": [{"contact_face": "(100)", "contact_strains_percent": [-0.1, -5.1], "area_angstrom2": 53.8, "formula": "C146Ir24V30", "electron_barrier_eV": 4.28, "hole_barrier_eV": 1.02, "interface_energy_J_per_m2": 3.72, "k_mesh": [4, 4, 1], "largest_force_eV_per_angstrom": 0.249, "relaxation_settled": true, "thickest_mixed_layer_angstrom": 0.0, "contact_atoms": 54, "contact_atoms_over_3.6_angstrom_from_the_semiconductors": 32, "structure_from_the_learned_potential": {"lattice_angstrom": [[0.0, 7.121, 0.0], [-7.553, -3.561, 0.0], [-2.533, -3.552, 29.376]], "species": ["V", "V", "V", "Ir", "Ir", "Ir", "Ir", "Ir", "Ir", "V", "V", "V", "V", "V", "V", "C", "C", "C", "C", "C", "C", "C", "C", "C", "C", "C", "C", "C", "C", "C", "C", "C", "C", "C", "C", "C", "C", "C", "C", "C", "C", "C", "C", "C", "C", "C", "C", "C", "C", "C", "C", "C", "C", "C", "C", "C", "C", "C", "C", "C", "C", "C", "C", "C", "C", "C", "C", "C", "C", "C", "C", "C", "C", "C", "C", "C", "C", "C", "C", "C", "C", "C", "C", "C", "C", "C", "C", "C", "C", "C", "C", "C", "C", "C", "C", "C", "C", "C", "C", "C", "C", "C", "C", "C", "C", "C", "C", "C", "C", "C", "C", "C", "C", "C", "C", "C", "C", "C", "C", "C", "C", "C", "C", "C", "C", "C", "C", "C", "C", "C", "C", "C", "C", "C", "C", "C", "C", "C", "C", "C", "C", "C", "C", "C", "C", "C", "C", "C", "C", "C", "C", "C", "C", "C", "C", "C", "C", "C", "C", "C", "C", "V", "V", "V", "V", "V", "V", "Ir", "Ir", "Ir", "Ir", "Ir", "Ir", "V", "V", "V", "V", "V", "V", "Ir", "Ir", "Ir", "Ir", "Ir", "Ir", "V", "V", "V", "V", "V", "V", "Ir", "Ir", "Ir", "Ir", "Ir", "Ir", "V", "V", "V"], "cartesian_positions_angstrom": [[-6.658, 1.823, -11.414], [-4.039, 3.045, -11.37], [-1.583, 4.213, -11.364], [-6.028, 4.059, -10.326], [-3.52, 5.384, -10.31], [-7.214, -0.498, -10.276], [-2.122, 1.895, -10.255], [-1.029, 6.512, -10.203], [-4.681, 0.76, -10.22], [-6.704, 1.742, -8.723], [-1.756, 4.291, -8.703], [-3.991, 3.128, -8.683], [-5.284, -1.262, -8.664], [-0.138, 0.973, -8.474], [-2.936, 0.424, -8.466], [-7.419, -0.091, -8.238], [-7.542, -0.908, -6.963], [-2.522, 2.688, -6.943], [-5.034, 2.617, -6.928], [-3.756, 1.798, -6.93], [-2.517, -0.928, -6.934], [-3.797, -1.765, -6.904], [-1.251, 5.382, -6.917], [-7.546, 2.674, -6.912], [-1.294, 1.787, -6.917], [-6.299, -1.78, -6.866], [-6.29, 1.828, -6.815], [-5.036, -0.933, -6.802], [-5.025, 3.563, -5.682], [-3.775, 4.428, -5.675], [-1.262, 4.451, -5.678], [-2.516, 3.575, -5.673], [-3.766, 0.884, -5.672], [-6.288, -2.695, -5.664], [-0.002, 0.015, -5.664], [-0.018, 3.566, -5.671], [-2.516, -0.0, -5.665], [-1.266, 0.901, -5.66], [-6.31, 0.876, -5.657], [-5.034, 0.024, -5.648], [-7.552, -0.893, -4.408], [-3.78, 5.342, -4.409], [-3.777, 1.786, -4.406], [-2.519, -0.893, -4.409], [-1.258, 5.337, -4.408], [-5.039, 2.672, -4.412], [-6.289, -1.787, -4.408], [-7.554, 2.667, -4.403], [-2.519, 2.679, -4.405], [-1.265, 1.784, -4.397], [-6.295, 1.773, -4.397], [-5.038, -0.887, -4.399], [0.0, 0.0, -3.147], [-1.259, 4.451, -3.147], [0.0, 3.561, -3.147], [-1.259, 0.89, -3.147], [-5.036, 3.561, -3.147], [-6.294, 0.89, -3.147], [-5.036, 0.0, -3.147], [-6.294, -2.67, -3.147], [-2.518, 3.561, -3.147], [-3.777, 0.89, -3.147], [-2.518, 0.0, -3.147], [-3.777, 4.451, -3.147], [-6.294, -1.78, -1.888], [0.0, 6.231, -1.888], [-6.294, 1.78, -1.888], [0.0, 2.67, -1.888], [-3.777, -1.78, -1.888], [-5.036, 2.67, -1.888], [-3.777, 1.78, -1.888], [-5.036, -0.89, -1.888], [-1.259, 5.341, -1.888], [-2.518, 2.67, -1.888], [-1.259, 1.78, -1.888], [-2.518, -0.89, -1.888], [-5.036, 0.0, -0.629], [-6.294, -2.67, -0.629], [-5.036, 3.561, -0.629], [-6.294, 0.89, -0.629], [-2.518, 0.0, -0.629], [-3.777, 4.451, -0.629], [-2.518, 3.561, -0.629], [-3.777, 0.89, -0.629], [0.0, 0.0, -0.629], [-1.259, 4.451, -0.629], [0.0, 3.561, -0.629], [-1.259, 0.89, -0.629], [-3.777, 1.78, 0.629], [-5.036, -0.89, 0.629], [-3.777, -1.78, 0.629], [-5.036, 2.67, 0.629], [-1.259, 1.78, 0.629], [-2.518, -0.89, 0.629], [-1.259, 5.341, 0.629], [-2.518, 2.67, 0.629], [-6.294, -1.78, 0.629], [-7.553, 2.67, 0.629], [-6.294, 1.78, 0.629], [-7.553, -0.89, 0.629], [-2.518, 3.561, 1.888], [-3.777, 0.89, 1.888], [-2.518, 0.0, 1.888], [-3.777, 4.451, 1.888], [0.0, 3.561, 1.888], [-1.259, 0.89, 1.888], [0.0, 0.0, 1.888], [-1.259, 4.451, 1.888], [-5.036, 0.0, 1.888], [-6.294, -2.67, 1.888], [-5.036, 3.561, 1.888], [-6.294, 0.89, 1.888], [-1.259, 5.341, 3.147], [-2.518, 2.67, 3.147], [-1.259, 1.78, 3.147], [-2.518, -0.89, 3.147], [-6.294, 1.78, 3.147], [-7.553, -0.89, 3.147], [-6.294, -1.78, 3.147], [-7.553, 2.67, 3.147], [-3.777, 1.78, 3.147], [-5.036, -0.89, 3.147], [-3.777, -1.78, 3.147], [-5.036, 2.67, 3.147], [-3.778, 0.883, 4.394], [-5.034, 3.553, 4.406], [-0.007, 3.556, 4.401], [-5.032, -0.004, 4.401], [-2.52, -0.009, 4.408], [-0.005, 0.002, 4.414], [-2.515, 3.56, 4.418], [-6.298, -2.673, 4.405], [-1.258, 4.452, 4.41], [-1.264, 0.891, 4.414], [-3.773, 4.447, 4.424], [-6.295, 0.887, 4.421], [-3.78, 1.788, 5.641], [-5.038, 2.65, 5.659], [-0.011, 2.683, 5.665], [-5.037, -0.907, 5.657], [-1.26, 1.778, 5.672], [-6.301, -1.764, 5.667], [-2.518, 2.658, 5.68], [-2.523, -0.915, 5.69], [-6.312, 1.796, 5.673], [-1.26, 5.348, 5.683], [-0.009, 6.239, 5.681], [-3.778, -1.783, 5.687], [-3.769, 0.851, 6.806], [-5.036, 3.601, 6.814], [-5.038, 0.013, 6.858], [-2.535, 0.016, 6.919], [-0.025, 3.582, 6.911], [-6.286, -2.669, 6.908], [-7.549, -3.512, 6.919], [-2.503, 3.58, 6.931], [-1.261, 0.851, 6.936], [-3.783, 4.388, 6.928], [-1.265, 4.458, 6.947], [-6.276, 0.883, 6.961], [-6.166, 1.691, 8.239], [-6.432, -0.813, 8.463], [-1.684, 2.205, 8.464], [-4.026, 0.526, 8.666], [-2.737, 4.916, 8.68], [-0.507, 6.077, 8.697], [-5.449, 3.524, 8.726], [-3.428, 2.546, 10.221], [-7.332, -2.387, 10.206], [-0.871, 3.678, 10.247], [-5.965, 1.288, 10.275], [-2.27, 0.043, 10.315], [-4.781, -1.276, 10.327], [-0.334, 5.995, 11.364], [-2.788, 4.829, 11.368], [-5.404, 3.608, 11.409], [-4.111, 0.652, 12.011], [-6.635, -0.56, 12.028], [-1.568, 1.878, 12.02], [-2.104, -0.447, 13.206], [-4.628, -1.639, 13.198], [-7.151, -2.84, 13.201], [-1.053, 4.144, 13.21], [-3.577, 2.952, 13.176], [-6.097, 1.75, 13.193], [-1.586, 1.843, 14.411], [-4.103, 0.661, 14.393], [-6.625, -0.542, 14.411], [-2.851, 4.802, 14.966], [-5.366, 3.626, 14.966], [-0.328, 6.005, 14.983], [-0.853, 3.704, 16.174], [-3.378, 2.502, 16.169], [-5.884, 1.335, 16.167], [-7.356, -2.386, 16.205], [-2.323, -0.028, 16.185], [-4.831, -1.195, 16.169], [-0.338, 5.996, 17.367], [-2.862, 4.782, 17.347], [-5.349, 3.662, 17.357]]}, "structure_relaxed_in_r2scan": {"lattice_angstrom": [[0.0, 7.121, 0.0], [-7.553, -3.561, 0.0], [-2.528, -3.575, 29.355]], "species": ["V", "V", "V", "Ir", "Ir", "Ir", "Ir", "Ir", "Ir", "V", "V", "V", "V", "V", "V", "C", "C", "C", "C", "C", "C", "C", "C", "C", "C", "C", "C", "C", "C", "C", "C", "C", "C", "C", "C", "C", "C", "C", "C", "C", "C", "C", "C", "C", "C", "C", "C", "C", "C", "C", "C", "C", "C", "C", "C", "C", "C", "C", "C", "C", "C", "C", "C", "C", "C", "C", "C", "C", "C", "C", "C", "C", "C", "C", "C", "C", "C", "C", "C", "C", "C", "C", "C", "C", "C", "C", "C", "C", "C", "C", "C", "C", "C", "C", "C", "C", "C", "C", "C", "C", "C", "C", "C", "C", "C", "C", "C", "C", "C", "C", "C", "C", "C", "C", "C", "C", "C", "C", "C", "C", "C", "C", "C", "C", "C", "C", "C", "C", "C", "C", "C", "C", "C", "C", "C", "C", "C", "C", "C", "C", "C", "C", "C", "C", "C", "C", "C", "C", "C", "C", "C", "C", "C", "C", "C", "C", "C", "C", "C", "C", "C", "V", "V", "V", "V", "V", "V", "Ir", "Ir", "Ir", "Ir", "Ir", "Ir", "V", "V", "V", "V", "V", "V", "Ir", "Ir", "Ir", "Ir", "Ir", "Ir", "V", "V", "V", "V", "V", "V", "Ir", "Ir", "Ir", "Ir", "Ir", "Ir", "V", "V", "V"], "cartesian_positions_angstrom": [[-6.582, 1.876, -11.446], [-4.002, 3.101, -11.365], [-1.542, 4.273, -11.421], [-6.003, 4.118, -10.305], [-3.486, 5.43, -10.284], [-7.19, -0.406, -10.244], [-2.07, 1.935, -10.247], [-0.984, 6.559, -10.197], [-4.613, 0.836, -10.195], [-6.568, 1.807, -8.759], [-1.664, 4.439, -8.689], [-3.947, 3.215, -8.646], [-5.27, -1.204, -8.687], [-0.072, 0.94, -8.434], [-2.873, 0.492, -8.442], [-7.431, -0.023, -8.226], [-7.526, -0.88, -6.954], [-2.51, 2.701, -6.931], [-5.033, 2.616, -6.918], [-3.745, 1.826, -6.94], [-2.521, -0.933, -6.933], [-3.776, -1.79, -6.89], [-1.254, 5.38, -6.88], [-7.553, 2.684, -6.914], [-1.293, 1.782, -6.926], [-6.294, -1.768, -6.881], [-6.302, 1.834, -6.816], [-5.008, -0.94, -6.82], [-5.03, 3.558, -5.686], [-3.775, 4.425, -5.675], [-1.253, 4.454, -5.666], [-2.51, 3.577, -5.67], [-3.765, 0.882, -5.686], [-6.286, -2.681, -5.672], [0.004, 0.027, -5.664], [-0.007, 3.566, -5.656], [-2.514, 0.004, -5.67], [-1.263, 0.899, -5.67], [-6.297, 0.877, -5.668], [-5.028, 0.016, -5.671], [-7.554, -0.901, -4.408], [-3.774, 5.342, -4.406], [-3.77, 1.781, -4.418], [-2.518, -0.888, -4.41], [-1.26, 5.345, -4.399], [-5.032, 2.664, -4.414], [-6.285, -1.78, -4.405], [-7.559, 2.673, -4.407], [-2.515, 2.673, -4.409], [-1.264, 1.778, -4.403], [-6.298, 1.784, -4.399], [-5.029, -0.886, -4.402], [0.0, 0.0, -3.147], [-1.259, 4.451, -3.147], [0.0, 3.561, -3.147], [-1.259, 0.89, -3.147], [-5.036, 3.561, -3.147], [-6.294, 0.89, -3.147], [-5.036, 0.0, -3.147], [-6.294, -2.67, -3.147], [-2.518, 3.561, -3.147], [-3.777, 0.89, -3.147], [-2.518, 0.0, -3.147], [-3.777, 4.451, -3.147], [-6.294, -1.78, -1.888], [0.0, 6.231, -1.888], [-6.294, 1.78, -1.888], [0.0, 2.67, -1.888], [-3.777, -1.78, -1.888], [-5.036, 2.67, -1.888], [-3.777, 1.78, -1.888], [-5.036, -0.89, -1.888], [-1.259, 5.341, -1.888], [-2.518, 2.67, -1.888], [-1.259, 1.78, -1.888], [-2.518, -0.89, -1.888], [-5.036, 0.0, -0.629], [-6.294, -2.67, -0.629], [-5.036, 3.561, -0.629], [-6.294, 0.89, -0.629], [-2.518, 0.0, -0.629], [-3.777, 4.451, -0.629], [-2.518, 3.561, -0.629], [-3.777, 0.89, -0.629], [0.0, 0.0, -0.629], [-1.259, 4.451, -0.629], [0.0, 3.561, -0.629], [-1.259, 0.89, -0.629], [-3.777, 1.78, 0.629], [-5.036, -0.89, 0.629], [-3.777, -1.78, 0.629], [-5.036, 2.67, 0.629], [-1.259, 1.78, 0.629], [-2.518, -0.89, 0.629], [-1.259, 5.341, 0.629], [-2.518, 2.67, 0.629], [-6.294, -1.78, 0.629], [-7.553, 2.67, 0.629], [-6.294, 1.78, 0.629], [-7.553, -0.89, 0.629], [-2.518, 3.561, 1.888], [-3.777, 0.89, 1.888], [-2.518, 0.0, 1.888], [-3.777, 4.451, 1.888], [0.0, 3.561, 1.888], [-1.259, 0.89, 1.888], [0.0, 0.0, 1.888], [-1.259, 4.451, 1.888], [-5.036, 0.0, 1.888], [-6.294, -2.67, 1.888], [-5.036, 3.561, 1.888], [-6.294, 0.89, 1.888], [-1.259, 5.341, 3.147], [-2.518, 2.67, 3.147], [-1.259, 1.78, 3.147], [-2.518, -0.89, 3.147], [-6.294, 1.78, 3.147], [-7.553, -0.89, 3.147], [-6.294, -1.78, 3.147], [-7.553, 2.67, 3.147], [-3.777, 1.78, 3.147], [-5.036, -0.89, 3.147], [-3.777, -1.78, 3.147], [-5.036, 2.67, 3.147], [-3.771, 0.892, 4.401], [-5.036, 3.564, 4.398], [-0.005, 3.555, 4.405], [-5.031, 0.001, 4.406], [-2.518, -0.004, 4.41], [-0.004, 0.002, 4.399], [-2.51, 3.564, 4.416], [-6.3, -2.673, 4.403], [-1.253, 4.453, 4.408], [-1.262, 0.888, 4.408], [-3.772, 4.446, 4.415], [-6.299, 0.885, 4.414], [-3.771, 1.794, 5.673], [-5.041, 2.655, 5.666], [-0.011, 2.673, 5.669], [-5.038, -0.905, 5.671], [-1.262, 1.778, 5.671], [-6.299, -1.762, 5.662], [-2.509, 2.662, 5.682], [-2.516, -0.921, 5.68], [-6.307, 1.787, 5.667], [-1.254, 5.349, 5.672], [-0.002, 6.231, 5.663], [-3.777, -1.78, 5.686], [-3.748, 0.834, 6.821], [-5.039, 3.607, 6.818], [-5.035, 0.006, 6.882], [-2.512, -0.011, 6.891], [-0.036, 3.554, 6.927], [-6.289, -2.662, 6.914], [-7.54, -3.53, 6.881], [-2.486, 3.599, 6.94], [-1.253, 0.839, 6.934], [-3.772, 4.394, 6.915], [-1.251, 4.474, 6.932], [-6.27, 0.891, 6.954], [-6.172, 1.75, 8.225], [-6.369, -0.851, 8.434], [-1.619, 2.262, 8.442], [-4.016, 0.568, 8.688], [-2.687, 4.986, 8.646], [-0.408, 6.211, 8.686], [-5.312, 3.576, 8.76], [-3.36, 2.606, 10.197], [-7.283, -2.353, 10.195], [-0.817, 3.704, 10.248], [-5.937, 1.364, 10.244], [-2.232, 0.079, 10.284], [-4.748, -1.233, 10.305], [-0.291, 6.041, 11.42], [-2.751, 4.871, 11.368], [-5.331, 3.644, 11.448], [-4.062, 0.713, 12.027], [-6.578, -0.502, 12.03], [-1.529, 1.918, 12.022], [-2.062, -0.401, 13.191], [-4.578, -1.592, 13.189], [-7.101, -2.781, 13.185], [-1.012, 4.191, 13.199], [-3.534, 3.001, 13.176], [-6.057, 1.803, 13.179], [-1.545, 1.888, 14.385], [-4.055, 0.712, 14.378], [-6.576, -0.488, 14.395], [-2.798, 4.854, 14.961], [-5.32, 3.669, 14.971], [-0.276, 6.053, 14.978], [-0.803, 3.748, 16.168], [-3.326, 2.558, 16.171], [-5.841, 1.377, 16.165], [-7.313, -2.341, 16.18], [-2.282, 0.021, 16.176], [-4.792, -1.152, 16.156], [-0.291, 6.05, 17.328], [-2.807, 4.836, 17.326], [-5.312, 3.694, 17.334]]}}, {"contact_face": "(001)", "contact_strains_percent": [-1.3, -5.9], "area_angstrom2": 35.9, "formula": "C96Ir16V20", "electron_barrier_eV": 4.27, "hole_barrier_eV": 1.02, "interface_energy_J_per_m2": 3.63, "k_mesh": [6, 4, 1], "largest_force_eV_per_angstrom": 0.303, "relaxation_settled": true, "thickest_mixed_layer_angstrom": 0.0, "contact_atoms": 36, "contact_atoms_over_3.6_angstrom_from_the_semiconductors": 20, "structure_from_the_learned_potential": {"lattice_angstrom": [[2.518, 3.561, 0.0], [-7.553, 3.561, 0.0], [-1.229, 1.829, 29.136]], "species": ["V", "V", "V", "V", "Ir", "Ir", "Ir", "Ir", "V", "V", "V", "V", "C", "C", "C", "C", "C", "C", "C", "C", "C", "C", "C", "C", "C", "C", "C", "C", "C", "C", "C", "C", "C", "C", "C", "C", "C", "C", "C", "C", "C", "C", "C", "C", "C", "C", "C", "C", "C", "C", "C", "C", "C", "C", "C", "C", "C", "C", "C", "C", "C", "C", "C", "C", "C", "C", "C", "C", "C", "C", "C", "C", "C", "C", "C", "C", "C", "C", "C", "C", "C", "C", "C", "C", "C", "C", "C", "C", "C", "C", "C", "C", "C", "C", "C", "C", "C", "C", "C", "C", "C", "C", "C", "C", "C", "C", "C", "C", "V", "V", "V", "V", "Ir", "Ir", "Ir", "Ir", "V", "V", "V", "V", "Ir", "Ir", "Ir", "Ir", "V", "V", "V", "V", "Ir", "Ir", "Ir", "Ir"], "cartesian_positions_angstrom": [[0.41, 1.893, -11.642], [-3.377, 3.676, -11.619], [-2.817, 1.454, -11.619], [-6.581, 3.236, -11.605], [1.44, 3.819, -10.206], [-1.364, 3.086, -10.192], [-2.343, 5.603, -10.191], [-5.1, 4.86, -10.169], [0.312, 1.972, -8.708], [-2.651, 1.378, -8.594], [-6.416, 3.126, -8.568], [-3.442, 3.757, -8.579], [-1.266, 1.843, -6.942], [-3.758, 5.323, -6.933], [-5.036, 2.664, -6.918], [-5.032, 6.16, -6.911], [1.243, 1.785, -6.89], [-3.772, 1.826, -6.9], [-2.536, 2.68, -6.897], [-0.004, 2.679, -6.886], [-1.258, 0.891, -5.696], [-5.043, 7.118, -5.687], [-0.0, 3.59, -5.674], [-5.047, 3.564, -5.676], [-6.307, 4.432, -5.672], [-3.777, 4.433, -5.672], [-1.259, 4.458, -5.678], [-2.508, 3.581, -5.664], [-1.257, 1.785, -4.415], [-3.779, 5.344, -4.413], [0.002, 2.673, -4.414], [-5.043, 6.231, -4.412], [-6.299, 5.336, -4.413], [-5.036, 2.674, -4.407], [-2.523, 2.666, -4.41], [-3.783, 1.775, -4.407], [-5.036, 3.561, -3.147], [-3.777, 4.451, -3.147], [-2.518, 3.561, -3.147], [-1.259, 4.451, -3.147], [-5.036, 7.121, -3.147], [-6.294, 4.451, -3.147], [0.0, 3.561, -3.147], [-1.259, 0.89, -3.147], [-3.777, 5.341, -1.888], [-5.036, 2.67, -1.888], [-1.259, 5.341, -1.888], [-2.518, 2.67, -1.888], [1.259, 1.78, -1.888], [-5.036, 6.231, -1.888], [-1.259, 1.78, -1.888], [0.0, 2.67, -1.888], [-5.036, 3.561, -0.629], [-3.777, 4.451, -0.629], [-2.518, 3.561, -0.629], [-1.259, 4.451, -0.629], [-5.036, 7.121, -0.629], [-6.294, 4.451, -0.629], [0.0, 3.561, -0.629], [-1.259, 0.89, -0.629], [-3.777, 5.341, 0.629], [-5.036, 2.67, 0.629], [-3.777, 1.78, 0.629], [-2.518, 2.67, 0.629], [-6.294, 5.341, 0.629], [-5.036, 6.231, 0.629], [-1.259, 1.78, 0.629], [0.0, 2.67, 0.629], [-5.036, 3.561, 1.888], [-3.777, 4.451, 1.888], [-2.518, 3.561, 1.888], [-1.259, 4.451, 1.888], [-5.036, 7.121, 1.888], [-6.294, 4.451, 1.888], [0.0, 3.561, 1.888], [-1.259, 0.89, 1.888], [-3.777, 5.341, 3.147], [-5.036, 2.67, 3.147], [-3.777, 1.78, 3.147], [-2.518, 2.67, 3.147], [-6.294, 5.341, 3.147], [-5.036, 6.231, 3.147], [-1.259, 1.78, 3.147], [0.0, 2.67, 3.147], [-3.776, 4.447, 4.409], [-6.297, 4.454, 4.408], [-5.04, 3.562, 4.402], [-1.259, 4.456, 4.41], [-1.268, 0.893, 4.414], [-0.008, 3.56, 4.411], [-0.005, 0.01, 4.408], [-2.514, 3.566, 4.417], [-3.769, 5.362, 5.66], [-5.034, 2.674, 5.668], [1.265, 1.788, 5.67], [-5.026, 6.223, 5.661], [0.002, 2.649, 5.668], [-3.77, 1.809, 5.675], [-1.257, 1.779, 5.686], [-2.51, 2.672, 5.698], [-1.257, 4.449, 6.877], [-5.03, 3.595, 6.891], [-0.004, 3.564, 6.885], [-3.795, 4.454, 6.889], [-6.288, 4.445, 6.906], [-1.246, 0.82, 6.91], [-5.006, 7.112, 6.922], [-2.522, 3.624, 6.941], [-0.097, 1.39, 8.547], [-4.629, 5.612, 8.575], [-3.902, 3.19, 8.597], [-0.911, 3.787, 8.708], [1.231, 3.12, 10.161], [-6.09, 3.871, 10.183], [-2.592, 4.909, 10.192], [-2.312, 2.083, 10.2], [-0.258, 1.501, 11.595], [-4.046, 3.28, 11.618], [-4.604, 5.505, 11.621], [-0.818, 3.718, 11.643], [-6.099, 3.881, 13.106], [-2.317, 2.101, 13.11], [1.232, 3.13, 13.104], [-2.548, 4.907, 13.108], [-0.267, 1.514, 14.564], [-4.049, 3.291, 14.566], [-4.599, 5.499, 14.568], [-0.817, 3.721, 14.568], [-6.099, 3.882, 16.023], [-2.318, 2.103, 16.02], [1.232, 3.131, 16.028], [-2.549, 4.909, 16.025]]}, "structure_relaxed_in_r2scan": {"lattice_angstrom": [[2.518, 3.561, 0.0], [-7.553, 3.561, 0.0], [-1.273, 1.755, 29.062]], "species": ["V", "V", "V", "V", "Ir", "Ir", "Ir", "Ir", "V", "V", "V", "V", "C", "C", "C", "C", "C", "C", "C", "C", "C", "C", "C", "C", "C", "C", "C", "C", "C", "C", "C", "C", "C", "C", "C", "C", "C", "C", "C", "C", "C", "C", "C", "C", "C", "C", "C", "C", "C", "C", "C", "C", "C", "C", "C", "C", "C", "C", "C", "C", "C", "C", "C", "C", "C", "C", "C", "C", "C", "C", "C", "C", "C", "C", "C", "C", "C", "C", "C", "C", "C", "C", "C", "C", "C", "C", "C", "C", "C", "C", "C", "C", "C", "C", "C", "C", "C", "C", "C", "C", "C", "C", "C", "C", "C", "C", "C", "C", "V", "V", "V", "V", "Ir", "Ir", "Ir", "Ir", "V", "V", "V", "V", "Ir", "Ir", "Ir", "Ir", "V", "V", "V", "V", "Ir", "Ir", "Ir", "Ir"], "cartesian_positions_angstrom": [[0.616, 2.036, -11.658], [-3.17, 3.822, -11.637], [-2.638, 1.632, -11.59], [-6.388, 3.419, -11.581], [1.644, 3.989, -10.164], [-1.172, 3.243, -10.162], [-2.144, 5.784, -10.111], [-4.88, 5.02, -10.138], [0.536, 2.151, -8.75], [-2.543, 1.373, -8.532], [-6.322, 3.214, -8.482], [-3.192, 3.989, -8.579], [-1.261, 1.858, -6.916], [-3.734, 5.35, -6.925], [-5.013, 2.669, -6.88], [-5.026, 6.158, -6.906], [1.266, 1.767, -6.886], [-3.774, 1.808, -6.873], [-2.536, 2.682, -6.912], [-0.003, 2.687, -6.893], [-1.252, 0.897, -5.697], [-5.034, 7.118, -5.689], [0.01, 3.586, -5.678], [-5.025, 3.575, -5.661], [-6.295, 4.432, -5.67], [-3.763, 4.45, -5.658], [-1.26, 4.452, -5.668], [-2.515, 3.575, -5.658], [-1.251, 1.788, -4.416], [-3.776, 5.351, -4.406], [0.008, 2.68, -4.408], [-5.042, 6.232, -4.411], [-6.298, 5.34, -4.409], [-5.031, 2.678, -4.4], [-2.516, 2.669, -4.407], [-3.777, 1.783, -4.399], [-5.036, 3.561, -3.147], [-3.777, 4.451, -3.147], [-2.518, 3.561, -3.147], [-1.259, 4.451, -3.147], [-5.036, 7.121, -3.147], [-6.294, 4.451, -3.147], [0.0, 3.561, -3.147], [-1.259, 0.89, -3.147], [-3.777, 5.341, -1.888], [-5.036, 2.67, -1.888], [-1.259, 5.341, -1.888], [-2.518, 2.67, -1.888], [1.259, 1.78, -1.888], [-5.036, 6.231, -1.888], [-1.259, 1.78, -1.888], [0.0, 2.67, -1.888], [-5.036, 3.561, -0.629], [-3.777, 4.451, -0.629], [-2.518, 3.561, -0.629], [-1.259, 4.451, -0.629], [-5.036, 7.121, -0.629], [-6.294, 4.451, -0.629], [0.0, 3.561, -0.629], [-1.259, 0.89, -0.629], [-3.777, 5.341, 0.629], [-5.036, 2.67, 0.629], [-3.777, 1.78, 0.629], [-2.518, 2.67, 0.629], [-6.294, 5.341, 0.629], [-5.036, 6.231, 0.629], [-1.259, 1.78, 0.629], [0.0, 2.67, 0.629], [-5.036, 3.561, 1.888], [-3.777, 4.451, 1.888], [-2.518, 3.561, 1.888], [-1.259, 4.451, 1.888], [-5.036, 7.121, 1.888], [-6.294, 4.451, 1.888], [0.0, 3.561, 1.888], [-1.259, 0.89, 1.888], [-3.777, 5.341, 3.147], [-5.036, 2.67, 3.147], [-3.777, 1.78, 3.147], [-2.518, 2.67, 3.147], [-6.294, 5.341, 3.147], [-5.036, 6.231, 3.147], [-1.259, 1.78, 3.147], [0.0, 2.67, 3.147], [-3.773, 4.453, 4.412], [-6.28, 4.459, 4.401], [-5.029, 3.557, 4.404], [-1.256, 4.459, 4.409], [-1.258, 0.89, 4.411], [-0.002, 3.564, 4.405], [0.01, 0.011, 4.406], [-2.512, 3.563, 4.418], [-3.776, 5.357, 5.666], [-5.03, 2.662, 5.671], [1.267, 1.795, 5.667], [-5.024, 6.232, 5.658], [-0.0, 2.657, 5.668], [-3.759, 1.802, 5.682], [-1.25, 1.772, 5.693], [-2.503, 2.674, 5.701], [-1.25, 4.466, 6.897], [-5.028, 3.58, 6.876], [0.016, 3.542, 6.892], [-3.791, 4.455, 6.916], [-6.266, 4.447, 6.884], [-1.242, 0.814, 6.91], [-4.987, 7.125, 6.929], [-2.51, 3.635, 6.921], [-0.025, 1.425, 8.487], [-4.463, 5.756, 8.581], [-3.803, 3.142, 8.536], [-0.741, 3.914, 8.754], [1.402, 3.221, 10.14], [-5.931, 3.985, 10.118], [-2.445, 5.006, 10.166], [-2.145, 2.189, 10.169], [-0.107, 1.617, 11.586], [-3.91, 3.391, 11.595], [-4.441, 5.582, 11.64], [-0.655, 3.795, 11.66], [-5.937, 3.988, 13.068], [-2.159, 2.208, 13.071], [1.375, 3.231, 13.072], [-2.408, 5.004, 13.072], [-0.122, 1.617, 14.533], [-3.903, 3.39, 14.533], [-4.441, 5.58, 14.532], [-0.663, 3.806, 14.532], [-5.938, 3.986, 15.998], [-2.16, 2.206, 15.995], [1.375, 3.229, 15.994], [-2.409, 5.002, 15.994]]}}, {"contact_face": "(111)", "contact_strains_percent": [-0.8, -1.7], "area_angstrom2": 44.8, "formula": "C140Ir24V26", "electron_barrier_eV": 4.08, "hole_barrier_eV": 1.22, "interface_energy_J_per_m2": 4.53, "k_mesh": [6, 4, 1], "largest_force_eV_per_angstrom": 0.312, "relaxation_settled": true, "thickest_mixed_layer_angstrom": 0.0, "contact_atoms": 50, "contact_atoms_over_3.6_angstrom_from_the_semiconductors": 32, "structure_from_the_learned_potential": {"lattice_angstrom": [[-2.518, 3.561, 0.0], [-7.553, -7.121, 0.0], [-1.283, 1.516, 33.321]], "species": ["V", "Ir", "Ir", "V", "Ir", "Ir", "V", "Ir", "V", "V", "Ir", "V", "V", "C", "C", "C", "C", "C", "C", "C", "C", "C", "C", "C", "C", "C", "C", "C", "C", "C", "C", "C", "C", "C", "C", "C", "C", "C", "C", "C", "C", "C", "C", "C", "C", "C", "C", "C", "C", "C", "C", "C", "C", "C", "C", "C", "C", "C", "C", "C", "C", "C", "C", "C", "C", "C", "C", "C", "C", "C", "C", "C", "C", "C", "C", "C", "C", "C", "C", "C", "C", "C", "C", "C", "C", "C", "C", "C", "C", "C", "C", "C", "C", "C", "C", "C", "C", "C", "C", "C", "C", "C", "C", "C", "C", "C", "C", "C", "C", "C", "C", "C", "C", "C", "C", "C", "C", "C", "C", "C", "C", "C", "C", "C", "C", "C", "C", "C", "C", "C", "C", "C", "C", "C", "C", "C", "C", "C", "C", "C", "C", "C", "C", "C", "C", "C", "C", "C", "C", "C", "C", "C", "C", "V", "V", "Ir", "V", "V", "Ir", "V", "Ir", "Ir", "Ir", "V", "Ir", "V", "Ir", "Ir", "V", "V", "V", "V", "Ir", "Ir", "Ir", "Ir", "V", "V", "V", "V", "Ir", "Ir", "Ir", "Ir", "V", "V", "V", "V", "Ir", "Ir"], "cartesian_positions_angstrom": [[-4.802, -3.154, -12.39], [-6.346, -5.189, -12.363], [-2.533, -1.665, -12.443], [-0.939, 0.387, -12.323], [-5.103, -0.79, -11.629], [-8.962, -4.356, -11.332], [-2.944, 0.562, -11.069], [-5.055, -4.276, -10.214], [-7.29, -3.122, -10.092], [-2.929, -2.565, -9.968], [-1.156, -0.89, -9.839], [-7.481, -5.752, -9.833], [-5.145, -1.719, -9.479], [-3.769, 0.915, -8.249], [-2.458, 0.081, -8.235], [-8.82, -2.744, -8.176], [-5.038, -3.538, -8.167], [-5.037, 0.05, -8.169], [-7.565, -3.574, -8.144], [-1.22, 0.913, -8.137], [-0.048, 0.018, -8.139], [-6.318, -2.728, -8.105], [-3.794, -2.667, -8.085], [-2.507, -0.87, -6.964], [-6.287, -5.347, -6.937], [-3.772, 1.802, -6.949], [-5.032, -4.47, -6.942], [-5.032, -0.884, -6.926], [-7.548, -4.472, -6.921], [-2.522, 2.661, -6.921], [-6.305, -1.773, -6.913], [-1.258, 1.806, -6.913], [-3.763, -1.746, -6.905], [-8.811, -2.674, -5.667], [-5.036, -3.551, -5.667], [-3.76, 0.894, -5.684], [-2.502, 0.004, -5.673], [-5.023, 0.019, -5.668], [-7.55, -3.56, -5.66], [-1.253, 0.9, -5.656], [-0.001, 0.005, -5.656], [-6.294, -2.667, -5.653], [-3.768, -2.661, -5.656], [-3.772, 1.776, -4.408], [-6.291, -5.343, -4.401], [-5.032, -4.452, -4.406], [-5.027, -0.886, -4.406], [-2.511, -0.89, -4.407], [-7.552, -4.45, -4.401], [-2.517, 2.67, -4.404], [-6.287, -1.777, -4.398], [-1.256, 1.778, -4.398], [-3.77, -1.781, -4.399], [-5.036, 0.0, -3.147], [-6.294, -2.67, -3.147], [-2.518, 0.0, -3.147], [-3.777, -2.67, -3.147], [0.0, 0.0, -3.147], [-3.777, 0.89, -3.147], [-7.553, -3.561, -3.147], [-1.259, 0.89, -3.147], [-5.036, -3.561, -3.147], [-8.812, -2.67, -3.147], [-3.777, 1.78, -1.888], [-5.036, -0.89, -1.888], [-1.259, 1.78, -1.888], [-2.518, -0.89, -1.888], [-6.294, -5.341, -1.888], [-2.518, 2.67, -1.888], [-6.294, -1.78, -1.888], [-7.553, -4.451, -1.888], [-3.777, -1.78, -1.888], [-5.036, -4.451, -1.888], [0.0, 0.0, -0.629], [-3.777, 0.89, -0.629], [-7.553, -3.561, -0.629], [-1.259, 0.89, -0.629], [-5.036, -3.561, -0.629], [-8.812, -2.67, -0.629], [-5.036, 0.0, -0.629], [-6.294, -2.67, -0.629], [-2.518, 0.0, -0.629], [-3.777, -2.67, -0.629], [-6.294, -5.341, 0.629], [-2.518, 2.67, 0.629], [-6.294, -1.78, 0.629], [-7.553, -4.451, 0.629], [-3.777, -1.78, 0.629], [-5.036, -4.451, 0.629], [-3.777, 1.78, 0.629], [-5.036, -0.89, 0.629], [-1.259, 1.78, 0.629], [-2.518, -0.89, 0.629], [-5.036, -3.561, 1.888], [-8.812, -2.67, 1.888], [-5.036, 0.0, 1.888], [-6.294, -2.67, 1.888], [-2.518, 0.0, 1.888], [-3.777, -2.67, 1.888], [0.0, 0.0, 1.888], [-3.777, 0.89, 1.888], [-7.553, -3.561, 1.888], [-1.259, 0.89, 1.888], [-3.777, -1.78, 3.147], [-5.036, -4.451, 3.147], [-3.777, 1.78, 3.147], [-5.036, -0.89, 3.147], [-1.259, 1.78, 3.147], [-2.518, -0.89, 3.147], [-6.294, -5.341, 3.147], [-2.518, 2.67, 3.147], [-6.294, -1.78, 3.147], [-7.553, -4.451, 3.147], [-7.553, -3.553, 4.396], [-3.772, -2.673, 4.396], [-3.779, 0.89, 4.398], [-8.816, -2.67, 4.399], [-5.033, -3.559, 4.407], [-5.034, -0.003, 4.401], [-7.556, -7.121, 4.401], [-6.291, -2.67, 4.409], [-1.258, 0.896, 4.406], [-2.517, 0.007, 4.4], [-3.775, -1.784, 5.647], [-3.778, 1.788, 5.65], [-7.548, -4.44, 5.656], [-6.295, -5.342, 5.655], [-2.521, 2.678, 5.663], [-5.032, -0.898, 5.661], [-8.81, -5.323, 5.666], [-2.516, -0.883, 5.664], [-5.046, -4.452, 5.675], [-6.296, -1.771, 5.67], [-3.789, -2.695, 6.898], [-8.813, -2.69, 6.909], [-5.039, 0.005, 6.916], [-7.557, -7.086, 6.917], [-3.768, 0.893, 6.909], [-7.545, -3.531, 6.92], [-2.519, 0.037, 6.936], [-1.262, 0.91, 6.936], [-6.295, -2.672, 6.942], [-5.048, -3.569, 6.958], [-3.76, -1.775, 8.078], [-3.755, 1.848, 8.101], [-6.338, -5.356, 8.132], [-2.513, 2.697, 8.14], [-7.508, -4.46, 8.134], [-5.033, -0.93, 8.16], [-2.515, -0.902, 8.156], [-8.809, -5.256, 8.175], [-5.097, -4.525, 8.227], [-6.304, -1.794, 8.248], [-4.926, 0.831, 9.468], [-7.628, -5.822, 9.828], [-6.406, -3.56, 9.835], [-4.624, -1.885, 9.958], [-2.792, 2.239, 10.088], [-2.512, -0.172, 10.208], [-7.138, -1.458, 11.059], [-8.672, -3.657, 11.327], [-4.984, -0.101, 11.621], [-5.034, -2.786, 12.435], [-6.622, -4.835, 12.319], [-1.215, 0.736, 12.356], [-2.761, -1.297, 12.38], [-3.734, 0.746, 13.841], [-7.547, -2.769, 13.731], [-5.938, -0.773, 13.835], [-9.681, -4.368, 13.59], [-1.602, -0.385, 14.758], [-5.473, -3.936, 14.793], [-3.771, -1.932, 14.793], [-7.548, -5.487, 14.754], [-2.494, 1.668, 16.149], [-6.334, -1.894, 16.166], [-4.629, 0.127, 16.17], [-8.446, -3.442, 16.116], [-7.957, -6.616, 17.2], [-4.221, -3.063, 17.142], [-2.516, -1.043, 17.15], [-6.355, -4.606, 17.167], [-8.854, -4.574, 18.563], [-5.079, -1.006, 18.522], [-3.378, 1.0, 18.522], [-7.252, -2.553, 18.559], [-6.723, -5.693, 19.729], [-2.913, -2.164, 19.48], [-1.302, -0.17, 19.584], [-5.114, -3.681, 19.472]]}, "structure_relaxed_in_r2scan": {"lattice_angstrom": [[-2.518, 3.561, 0.0], [-7.553, -7.121, 0.0], [-1.311, 1.63, 33.321]], "species": ["V", "Ir", "Ir", "V", "Ir", "Ir", "V", "Ir", "V", "V", "Ir", "V", "V", "C", "C", "C", "C", "C", "C", "C", "C", "C", "C", "C", "C", "C", "C", "C", "C", "C", "C", "C", "C", "C", "C", "C", "C", "C", "C", "C", "C", "C", "C", "C", "C", "C", "C", "C", "C", "C", "C", "C", "C", "C", "C", "C", "C", "C", "C", "C", "C", "C", "C", "C", "C", "C", "C", "C", "C", "C", "C", "C", "C", "C", "C", "C", "C", "C", "C", "C", "C", "C", "C", "C", "C", "C", "C", "C", "C", "C", "C", "C", "C", "C", "C", "C", "C", "C", "C", "C", "C", "C", "C", "C", "C", "C", "C", "C", "C", "C", "C", "C", "C", "C", "C", "C", "C", "C", "C", "C", "C", "C", "C", "C", "C", "C", "C", "C", "C", "C", "C", "C", "C", "C", "C", "C", "C", "C", "C", "C", "C", "C", "C", "C", "C", "C", "C", "C", "C", "C", "C", "C", "C", "V", "V", "Ir", "V", "V", "Ir", "V", "Ir", "Ir", "Ir", "V", "Ir", "V", "Ir", "Ir", "V", "V", "V", "V", "Ir", "Ir", "Ir", "Ir", "V", "V", "V", "V", "Ir", "Ir", "Ir", "Ir", "V", "V", "V", "V", "Ir", "Ir"], "cartesian_positions_angstrom": [[-4.798, -3.235, -12.408], [-6.324, -5.24, -12.355], [-2.544, -1.729, -12.41], [-0.951, 0.306, -12.299], [-5.134, -0.893, -11.613], [-8.961, -4.4, -11.326], [-2.977, 0.568, -11.173], [-5.06, -4.283, -10.19], [-7.297, -3.117, -10.108], [-2.96, -2.599, -9.984], [-1.207, -0.867, -9.86], [-7.51, -5.731, -9.799], [-5.127, -1.696, -9.415], [-3.76, 0.906, -8.244], [-2.47, 0.063, -8.22], [-8.814, -2.751, -8.192], [-5.034, -3.54, -8.158], [-5.035, 0.061, -8.162], [-7.56, -3.593, -8.153], [-1.232, 0.909, -8.114], [-0.065, -0.004, -8.149], [-6.313, -2.741, -8.117], [-3.784, -2.662, -8.076], [-2.508, -0.868, -6.954], [-6.296, -5.362, -6.956], [-3.772, 1.793, -6.955], [-5.039, -4.477, -6.939], [-5.035, -0.881, -6.92], [-7.551, -4.483, -6.928], [-2.517, 2.655, -6.922], [-6.307, -1.776, -6.931], [-1.257, 1.802, -6.911], [-3.768, -1.742, -6.905], [-8.8, -2.677, -5.67], [-5.035, -3.556, -5.674], [-3.779, 0.901, -5.678], [-2.514, 0.018, -5.678], [-5.041, 0.021, -5.666], [-7.54, -3.567, -5.673], [-1.255, 0.896, -5.657], [0.003, 0.005, -5.669], [-6.294, -2.668, -5.659], [-3.775, -2.651, -5.65], [-3.776, 1.788, -4.409], [-6.287, -5.336, -4.409], [-5.033, -4.444, -4.41], [-5.039, -0.879, -4.408], [-2.515, -0.881, -4.414], [-7.546, -4.448, -4.409], [-2.513, 2.674, -4.408], [-6.294, -1.773, -4.404], [-1.252, 1.786, -4.404], [-3.778, -1.767, -4.398], [-5.036, 0.0, -3.147], [-6.294, -2.67, -3.147], [-2.518, 0.0, -3.147], [-3.777, -2.67, -3.147], [0.0, 0.0, -3.147], [-3.777, 0.89, -3.147], [-7.553, -3.561, -3.147], [-1.259, 0.89, -3.147], [-5.036, -3.561, -3.147], [-8.812, -2.67, -3.147], [-3.777, 1.78, -1.888], [-5.036, -0.89, -1.888], [-1.259, 1.78, -1.888], [-2.518, -0.89, -1.888], [-6.294, -5.341, -1.888], [-2.518, 2.67, -1.888], [-6.294, -1.78, -1.888], [-7.553, -4.451, -1.888], [-3.777, -1.78, -1.888], [-5.036, -4.451, -1.888], [0.0, 0.0, -0.629], [-3.777, 0.89, -0.629], [-7.553, -3.561, -0.629], [-1.259, 0.89, -0.629], [-5.036, -3.561, -0.629], [-8.812, -2.67, -0.629], [-5.036, 0.0, -0.629], [-6.294, -2.67, -0.629], [-2.518, 0.0, -0.629], [-3.777, -2.67, -0.629], [-6.294, -5.341, 0.629], [-2.518, 2.67, 0.629], [-6.294, -1.78, 0.629], [-7.553, -4.451, 0.629], [-3.777, -1.78, 0.629], [-5.036, -4.451, 0.629], [-3.777, 1.78, 0.629], [-5.036, -0.89, 0.629], [-1.259, 1.78, 0.629], [-2.518, -0.89, 0.629], [-5.036, -3.561, 1.888], [-8.812, -2.67, 1.888], [-5.036, 0.0, 1.888], [-6.294, -2.67, 1.888], [-2.518, 0.0, 1.888], [-3.777, -2.67, 1.888], [0.0, 0.0, 1.888], [-3.777, 0.89, 1.888], [-7.553, -3.561, 1.888], [-1.259, 0.89, 1.888], [-3.777, -1.78, 3.147], [-5.036, -4.451, 3.147], [-3.777, 1.78, 3.147], [-5.036, -0.89, 3.147], [-1.259, 1.78, 3.147], [-2.518, -0.89, 3.147], [-6.294, -5.341, 3.147], [-2.518, 2.67, 3.147], [-6.294, -1.78, 3.147], [-7.553, -4.451, 3.147], [-7.555, -3.569, 4.412], [-3.777, -2.679, 4.4], [-3.776, 0.891, 4.408], [-8.809, -2.673, 4.403], [-5.041, -3.562, 4.412], [-5.032, -0.001, 4.402], [-7.553, -7.119, 4.406], [-6.3, -2.674, 4.409], [-1.26, 0.89, 4.408], [-2.518, 0.002, 4.407], [-3.775, -1.797, 5.649], [-3.781, 1.783, 5.662], [-7.549, -4.461, 5.672], [-6.291, -5.347, 5.656], [-2.526, 2.671, 5.664], [-5.024, -0.902, 5.662], [-8.816, -5.335, 5.671], [-2.52, -0.889, 5.67], [-5.034, -4.465, 5.674], [-6.286, -1.786, 5.679], [-3.788, -2.712, 6.901], [-8.809, -2.697, 6.908], [-5.039, -0.009, 6.923], [-7.55, -7.101, 6.926], [-3.764, 0.881, 6.926], [-7.545, -3.549, 6.921], [-2.51, 0.025, 6.941], [-1.251, 0.908, 6.956], [-6.294, -2.686, 6.949], [-5.047, -3.587, 6.952], [-3.769, -1.792, 8.072], [-3.758, 1.846, 8.114], [-6.32, -5.363, 8.112], [-2.511, 2.7, 8.157], [-7.489, -4.451, 8.15], [-5.037, -0.952, 8.163], [-2.518, -0.914, 8.158], [-8.811, -5.264, 8.192], [-5.08, -4.515, 8.219], [-6.31, -1.801, 8.238], [-4.942, 0.801, 9.424], [-7.595, -5.857, 9.797], [-6.343, -3.604, 9.864], [-4.6, -1.865, 9.977], [-2.775, 2.214, 10.106], [-2.498, -0.18, 10.192], [-7.089, -1.492, 11.182], [-8.662, -3.637, 11.33], [-4.931, -0.028, 11.616], [-5.002, -2.755, 12.409], [-6.6, -4.785, 12.298], [-1.221, 0.752, 12.354], [-2.75, -1.25, 12.405], [-3.72, 0.815, 13.85], [-7.528, -2.729, 13.722], [-5.926, -0.73, 13.837], [-9.642, -4.316, 13.592], [-1.566, -0.338, 14.768], [-5.463, -3.901, 14.785], [-3.76, -1.891, 14.787], [-7.543, -5.443, 14.747], [-2.498, 1.706, 16.166], [-6.336, -1.854, 16.157], [-4.641, 0.155, 16.176], [-8.459, -3.406, 16.123], [-7.952, -6.581, 17.2], [-4.217, -3.021, 17.146], [-2.522, -1.011, 17.165], [-6.36, -4.571, 17.156], [-8.868, -4.542, 18.576], [-5.097, -0.974, 18.535], [-3.396, 1.038, 18.535], [-7.292, -2.526, 18.555], [-6.77, -5.669, 19.73], [-2.932, -2.132, 19.486], [-1.332, -0.131, 19.601], [-5.138, -3.677, 19.474]]}}], "notes_on_the_results": {"notes": ["the search could add or remove atoms at the chemical potentials given, as if from a reservoir, and the interface energy includes what that gained; had the two crystals been their only source, with pure elements left over, the same cells would give 4.39 J/m², or less if those elements reacted in turn"]}, "run_times": ["structure search with the learned potential PET-MAD, 3 runs (132 to 200 atoms): 650 to 1,286 s each on 16 vCPUs (AMD EPYC, Intel Xeon).", "r²SCAN relaxation in our DFT code, 3 runs (132 to 200 atoms): 261 to 578 s each on 16 vCPUs (Intel Xeon).", "r²SCAN single point in our DFT code (200 atoms): 1,163 s on 16 vCPUs (Intel Xeon).", "r²SCAN single point in our DFT code, 2 runs (132 to 190 atoms): 75 to 262 s each on 16 vCPUs (AMD EPYC, Intel Xeon)."]}